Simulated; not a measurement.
{"formula": "YbC2", "space_group": "I4/mmm", "property": "a calculation that gave no result", "of": {"calculation": "the vibrations' shifts with pressure"}, "method": {"name": "the vibrations' shifts with pressure, for the crystal as relaxed in r²SCAN", "program": "dft"}, "notes": ["The remaining notes are on the crystal's structure and ground state.", "r²SCAN binds trivalent Yb too weakly, by about 0.6 eV for each Yb atom beyond its usual error, and divalent YbCl₂ by 0.4, in our tests against measurement. It also puts Yb's filled 4f levels too high, which narrows the gap of a compound of divalent Yb or closes it."], "caution": "The crystal's structure or ground state is in some doubt; see the notes after the results.", "structure": {"cell": {"a": 3.682, "c": 6.177}, "sites": [["Yb", "2a", 0, 0, 0], ["C", "4e", 0, 0, 0.397]], "relaxed_in": "r²SCAN", "starting_structure": "a calculated one from the Materials Project"}, "ground_state": {"method": "r²SCAN", "program": "dft", "energy_above_hull_meV_per_atom": 3, "magnetic_order": "ferromagnetic", "kind_of_order_is_decided_in_this_method": false}, "notes_on_the_results": {"notes": ["The force constants of the relaxed, squeezed and stretched cells couldn't all be had. The electrons changed their state as the atoms were moved, so the forces give no frequencies.", "The remaining notes are on the crystal's structure and ground state.", "The magnetic order is undecided, since the lowest states are too close to rank with confidence. DFT often gives a metal weak moments that the real one lacks, so this one's may not be real.", "Spin–orbit coupling takes the ground state's density of states at the Fermi level from 1.06 to 1.80 per eV per atom. So large a change may come from a sharp peak, and is then unreliable.", "Spin–orbit coupling takes the ground state's largest spin moment from 0.28 to 0.17 μB."]}, "run_times": {"this_calculation": ["r²SCAN relaxation in a fixed cell, 5 runs (3 atoms, 5,488 k-points, spin-polarised): from 21 s (1 step) to 67 s (3 steps) on 16 vCPUs (AMD EPYC), summing to 3.0 min.", "r²SCAN finite-difference Γ-point phonons with their ground state, stopped by an error (3 atoms, 5,488 k-points, spin-polarised): 18 min on 16 vCPUs (Intel Xeon).", "Together these used 5.6 vCPU-hours."]}}